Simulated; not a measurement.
{"material": "amorphous SiO₂/largely crystalline HfO₂ with an oxide layer of 75% Te and 25% Sr", "family": "dipole layers between amorphous silica and largely crystalline hafnia", "design": {"dopant": "Sr", "codopant": "Te", "share": 75}, "added_cations_1e14_per_cm2": {"Sr": 1.81, "Te": 5.44}, "method": "Learned potentials made this structure. NEP89 quenched the two films, and PET-MAD relaxed them, and then, with every mass set to 25 u, melted the middle of the stack at 5000 K, held it at 3200 K for 4.5 ps, cooled it to 1400 K in 9 ps and then to 100 K, and relaxed it. r²SCAN at 500 eV (PAW, Γ point, dipole correction) then relaxed it for up to 12 steps, towards 0.12 eV/Å. Atoms tagged 0 stayed where the potentials put them, and those tagged 2 moved as one body. The undoped stacks' and crystalline oxides' values were calculated beforehand in the DFT code, with the same PAW files. A threshold shift is the vacuum step of a blank, which is the same stack with a layer of HfO₂, less this stack's.", "check_against_measurements": "This method missed its check: for six elements, differences between mean shifts were 0.32 V off, where 0.25 was allowed and predicting no change gives 0.44. That supports a large change's direction, and not its size. The other quantities are unchecked. Measured with Sr alone, in other stacks: the most negative of five caps of unknown dose (Kirsch et al., Applied Physics Letters, 2008), whose shifts were 0.25 to 0.6 V in size (Sivasubramani et al., VLSI Symposium 2007). No measured shift was compared for Te.", "limits": "There is no silicon channel, gate metal or fixed charge, and the layer was put at the interface by hand. The potentials have no explicit long-range electrostatics. PET-MAD's energies favour large dipoles more than r²SCAN's do, so it probably exaggerates differences between layers. The slab's free faces can set its gap. The melt's height is fixed by an assumed volume for each oxide, which the added thickness mostly repeats.", "note": "This is one small glass. Its step scatters from glass to glass by 0.6 to 1.2 V, depending on the layer, so only the mean of many is a prediction. A state's shares are as the DFT code divides it among the atoms, and another division would give other shares.", "zero_of_the_shifts": "The blank only adds HfO₂ to HfO₂, which should shift nothing, yet its vacuum step lies 0.26 ± 0.05 V from that of the stack with no layer, for an unknown cause. So the zero of these shifts is unsure by about that much, and those from the blank were mostly more negative than the measured ones.", "threshold_shift_of_all_cells_V": {"mean": -0.873, "standard_error": 0.079, "cells": 127, "mean_from_the_stack_with_no_layer": -0.61}, "r2SCAN": {"vacuum_step_hafnia_less_silica_eV": 0.127, "slab_gap_eV": 2.924, "highest_filled_state_shares": {"O": 0.95, "Si": 0.0, "Hf": 0.05, "Te": 0.0, "Sr": 0.0}, "lowest_empty_state_shares": {"O": 0.47, "Si": 0.0, "Hf": 0.05, "Te": 0.46, "Sr": 0.02}, "threshold_shift_V": -1.787, "largest_force_left_eV_per_angstrom": 1.077, "dopants": {"Sr": {"effective_coordination_number": 6.82, "oxygen_bond_angstrom": 2.565, "share_of_its_oxygens_on_Si": 0.0, "share_of_its_oxygens_on_Hf": 0.71}, "Te": {"effective_coordination_number": 3.08, "oxygen_bond_angstrom": 1.9, "share_of_its_oxygens_on_Si": 0.22, "share_of_its_oxygens_on_Hf": 0.5}}, "Si_O_Si_bridges": 47, "oxygens_on_one_Si": 3, "O_O_bonds": 0}, "structure_from_the_learned_potentials": {"cell_angstrom": [10.5, 10.5, 30.0], "elements": "O O O O O O Si O O O O Si O Si O O O O O O Si Si O O O Si O O Si Si O O Si O O O Si Si O O O Si O Si O Si O O O O O Si Si Si O O Si Si O Si O Si O Si O O O Si O O O Si O Hf Hf O O Hf O Hf Hf O O Hf O O Hf O O O O O Hf Hf Hf O O O O O O Hf O Hf O O O Hf O Hf O Hf Hf Hf O O Hf O O O O O O Hf O O O O O O O O Hf O O O Hf Hf O O Hf Hf O O O O O O Te O Te Sr Sr O O O Te Te O O Te O O O O Te", "tags": "0111001010010010101010111001010000101100101101000110011100100100110111011222112211222222211111112221222212221112211111212111122211211221212221111111111111111111111111", "positions_angstrom": [[5.513, 0.102, 5.618], [9.689, 0.61, 9.91], [3.852, 10.094, 18.993], [6.302, 7.098, 10.316], [1.048, 9.253, 6.381], [4.401, 6.578, 8.506], [4.338, 3.564, 9.777], [0.268, 1.223, 5.576], [6.855, 2.352, 11.993], [9.171, 1.807, 7.562], [7.974, 6.078, 5.448], [5.284, 2.436, 12.589], [6.774, 4.021, 6.427], [9.333, 6.546, 8.19], [8.213, 0.13, 12.065], [2.059, 8.61, 8.695], [9.764, 8.753, 11.149], [5.366, 3.629, 8.508], [9.391, 6.563, 9.807], [2.837, 3.448, 9.068], [5.136, 7.674, 9.39], [8.251, 4.642, 6.227], [4.341, 4.976, 10.639], [8.038, 6.96, 12.113], [5.56, 2.082, 14.323], [6.03, 10.327, 8.632], [4.247, 4.987, 6.464], [6.49, 0.266, 10.099], [10.263, 1.562, 8.715], [2.508, 8.713, 10.205], [8.074, 7.434, 7.635], [4.642, 2.486, 6.209], [9.298, 1.867, 5.942], [9.106, 3.44, 5.505], [0.018, 6.404, 12.252], [2.879, 0.58, 6.116], [6.826, 0.763, 11.587], [1.519, 6.087, 11.71], [4.71, 0.629, 8.091], [7.489, 8.835, 5.521], [2.206, 10.173, 10.79], [4.408, 0.924, 6.501], [1.863, 7.49, 10.999], [1.828, 0.775, 11.939], [7.22, 0.104, 7.578], [4.269, 5.227, 12.231], [5.75, 8.758, 8.394], [9.016, 5.047, 7.616], [2.831, 7.26, 6.56], [1.811, 2.269, 11.3], [0.704, 4.832, 18.859], [1.318, 0.357, 6.497], [1.547, 7.996, 7.287], [1.572, 3.36, 10.109], [2.793, 5.767, 12.69], [1.367, 4.828, 10.73], [7.268, 7.373, 6.202], [4.265, 6.544, 6.884], [6.146, 8.761, 12.497], [5.257, 3.793, 6.896], [1.049, 0.831, 8.034], [6.468, 7.311, 11.904], [5.643, 7.14, 6.242], [7.098, 10.354, 5.966], [4.587, 2.468, 10.965], [4.11, 8.485, 10.345], [0.276, 7.023, 7.57], [9.635, 10.349, 11.341], [5.409, 6.311, 12.649], [0.222, 2.976, 9.33], [8.124, 0.929, 5.304], [9.432, 7.176, 11.304], [2.147, 2.329, 17.589], [0.477, 1.899, 24.265], [0.477, 7.154, 24.263], [5.73, 3.052, 24.687], [10.035, 6.981, 17.121], [5.814, 3.764, 19.078], [9.231, 8.304, 24.688], [9.228, 9.739, 23.159], [0.488, 0.736, 20.572], [9.388, 9.962, 20.927], [2.222, 8.302, 24.689], [7.477, 7.156, 24.268], [7.476, 0.65, 22.679], [3.976, 0.65, 22.676], [2.227, 4.488, 23.166], [5.728, 8.304, 24.696], [9.228, 5.862, 24.637], [5.706, 4.75, 20.971], [4.367, 2.465, 19.619], [0.531, 7.637, 19.214], [5.561, 8.828, 19.398], [2.258, 8.719, 19.251], [9.37, 8.759, 19.345], [2.312, 7.256, 20.774], [7.48, 3.376, 22.872], [3.977, 5.901, 22.681], [0.48, 5.893, 22.684], [10.166, 2.139, 19.482], [0.479, 3.367, 22.874], [3.976, 7.152, 24.268], [5.724, 0.612, 24.633], [2.226, 9.737, 23.158], [2.246, 4.721, 21.016], [0.477, 8.617, 22.865], [2.23, 5.86, 24.638], [5.729, 4.493, 23.162], [5.952, 9.11, 17.343], [3.894, 0.796, 20.579], [9.272, 7.222, 20.794], [5.727, 9.74, 23.164], [9.231, 4.49, 23.165], [7.437, 6.377, 20.624], [5.559, 10.098, 20.949], [7.408, 5.189, 19.014], [2.42, 3.545, 19.321], [5.633, 7.335, 20.847], [2.225, 3.049, 24.694], [4.026, 7.548, 18.903], [3.978, 3.375, 22.877], [0.6, 10.119, 18.876], [2.124, 1.997, 20.579], [3.992, 6.137, 20.569], [0.758, 3.231, 15.448], [9.226, 0.609, 24.632], [3.978, 8.624, 22.879], [0.476, 0.643, 22.68], [2.099, 8.429, 17.128], [5.376, 0.597, 12.462], [7.476, 5.902, 22.684], [9.105, 5.302, 15.244], [0.144, 5.053, 16.611], [9.228, 3.052, 24.692], [5.725, 5.862, 24.636], [6.269, 6.0, 16.167], [7.478, 1.906, 24.261], [0.536, 6.11, 20.557], [7.476, 8.624, 22.877], [2.226, 0.607, 24.63], [3.976, 1.902, 24.262], [8.931, 3.685, 19.288], [2.21, 9.964, 21.0], [9.304, 4.718, 20.996], [8.731, 9.786, 17.446], [2.439, 4.851, 16.613], [4.58, 9.224, 14.826], [1.26, 6.648, 15.183], [7.29, 9.692, 16.189], [5.493, 3.237, 17.002], [7.559, 6.287, 14.872], [10.136, 1.404, 17.134], [4.01, 6.958, 16.473], [8.178, 8.027, 15.436], [3.931, 4.886, 18.95], [7.671, 1.516, 16.231], [4.264, 9.479, 13.057], [6.705, 2.986, 15.583], [9.342, 3.751, 17.337], [7.328, 2.57, 19.36], [0.565, 8.138, 16.034], [0.29, 0.393, 12.341], [2.85, 0.607, 13.184], [7.46, 8.092, 19.31], [4.62, 3.885, 13.051], [2.583, 3.113, 15.915]]}, "structure_after_r2SCAN": {"cell_angstrom": [10.5, 10.5, 30.0], "elements": "O O O O O O Si O O O O Si O Si O O O O O O Si Si O O O Si O O Si Si O O Si O O O Si Si O O O Si O Si O Si O O O O O Si Si Si O O Si Si O Si O Si O Si O O O Si O O O Si O Hf Hf O O Hf O Hf Hf O O Hf O O Hf O O O O O Hf Hf Hf O O O O O O Hf O Hf O O O Hf O Hf O Hf Hf Hf O O Hf O O O O O O Hf O O O O O O O O Hf O O O Hf Hf O O Hf Hf O O O O O O Te O Te Sr Sr O O O Te Te O O Te O O O O Te", "tags": "0111001010010010101010111001010000101100101101000110011100100100110111011222112211222222211111112221222212221112211111212111122211211221212221111111111111111111111111", "positions_angstrom": [[5.513, 0.102, 5.618], [9.696, 0.594, 9.894], [3.782, 11.459, 18.766], [6.319, 7.105, 10.279], [1.048, 9.253, 6.381], [4.401, 6.578, 8.506], [4.325, 3.627, 9.77], [0.268, 1.223, 5.576], [6.879, 2.406, 11.884], [9.171, 1.807, 7.562], [7.974, 6.078, 5.448], [5.34, 2.565, 12.546], [6.774, 4.021, 6.427], [9.333, 6.546, 8.19], [8.231, 0.21, 12.073], [2.059, 8.61, 8.695], [9.728, 8.763, 11.22], [5.366, 3.629, 8.508], [9.371, 6.609, 9.802], [2.837, 3.448, 9.068], [5.131, 7.678, 9.386], [8.251, 4.642, 6.227], [4.314, 5.067, 10.581], [7.992, 6.95, 12.109], [5.626, 2.336, 14.261], [6.03, 10.327, 8.632], [4.247, 4.987, 6.464], [6.48, 0.286, 10.095], [10.263, 1.562, 8.715], [2.506, 8.735, 10.208], [8.074, 7.434, 7.635], [4.642, 2.486, 6.209], [9.298, 1.867, 5.942], [9.106, 3.44, 5.505], [-0.023, 6.366, 12.224], [2.879, 0.58, 6.116], [6.827, 0.795, 11.581], [1.476, 6.114, 11.674], [4.71, 0.629, 8.091], [7.489, 8.835, 5.521], [2.235, 10.217, 10.756], [4.408, 0.924, 6.501], [1.831, 7.545, 11.028], [1.844, 0.822, 11.904], [7.22, 0.104, 7.578], [4.24, 5.359, 12.169], [5.75, 8.758, 8.394], [9.016, 5.047, 7.616], [2.831, 7.26, 6.56], [1.788, 2.326, 11.289], [0.659, 6.062, 18.568], [1.318, 0.357, 6.497], [1.547, 7.996, 7.287], [1.553, 3.399, 10.086], [2.725, 5.724, 12.652], [1.351, 4.898, 10.627], [7.268, 7.373, 6.202], [4.265, 6.544, 6.884], [6.188, 8.908, 12.329], [5.257, 3.793, 6.896], [1.049, 0.831, 8.034], [6.453, 7.4, 11.859], [5.643, 7.14, 6.242], [7.098, 10.354, 5.966], [4.562, 2.56, 10.98], [4.101, 8.471, 10.345], [0.276, 7.023, 7.57], [9.631, 10.371, 11.348], [5.257, 6.55, 12.583], [0.212, 2.986, 9.308], [8.124, 0.929, 5.304], [9.393, 7.178, 11.324], [2.037, 3.459, 17.454], [0.435, 3.272, 24.02], [0.435, 8.526, 24.018], [5.688, 4.425, 24.442], [10.506, 8.025, 16.529], [5.746, 5.146, 18.759], [9.189, 9.676, 24.443], [9.186, 11.111, 22.914], [0.459, 2.072, 20.37], [9.35, 11.3, 20.723], [2.18, 9.674, 24.444], [7.435, 8.528, 24.023], [7.435, 2.022, 22.434], [3.934, 2.022, 22.432], [2.185, 5.86, 22.921], [5.686, 9.676, 24.451], [9.186, 7.234, 24.392], [5.618, 6.113, 20.673], [4.301, 3.896, 19.404], [0.435, 8.905, 18.851], [5.508, 10.206, 19.179], [2.182, 10.066, 18.99], [9.326, 10.08, 19.174], [2.209, 8.6, 20.497], [7.439, 4.748, 22.627], [3.935, 7.273, 22.436], [0.438, 7.265, 22.439], [9.976, 3.365, 19.31], [0.437, 4.739, 22.629], [3.935, 8.524, 24.023], [5.682, 1.984, 24.388], [2.184, 11.109, 22.913], [2.232, 6.073, 20.734], [0.435, 9.989, 22.62], [2.188, 7.232, 24.393], [5.687, 5.865, 22.917], [5.979, 10.577, 17.201], [3.844, 2.167, 20.334], [9.243, 8.546, 20.585], [5.685, 11.113, 22.919], [9.189, 5.863, 22.92], [7.368, 7.738, 20.396], [5.514, 11.49, 20.703], [7.39, 6.507, 18.819], [2.401, 4.88, 19.069], [5.573, 8.705, 20.64], [2.183, 4.421, 24.45], [3.983, 8.907, 18.716], [3.936, 4.747, 22.632], [0.566, 11.43, 18.688], [2.054, 3.354, 20.298], [3.942, 7.508, 20.322], [0.68, 4.149, 15.22], [9.184, 1.982, 24.387], [3.936, 9.996, 22.634], [0.435, 2.015, 22.435], [2.207, 9.77, 16.876], [5.386, 0.708, 12.476], [7.434, 7.274, 22.439], [9.06, 6.392, 15.038], [0.108, 6.059, 16.365], [9.186, 4.424, 24.446], [5.683, 7.234, 24.391], [6.203, 6.732, 16.368], [7.436, 3.278, 24.016], [0.469, 7.424, 20.274], [7.434, 9.996, 22.632], [2.184, 1.979, 24.385], [3.934, 3.274, 24.017], [8.835, 4.955, 19.097], [2.19, 11.314, 20.769], [9.304, 6.03, 20.751], [8.832, 10.858, 17.208], [2.33, 5.847, 16.267], [4.893, 9.547, 14.744], [1.953, 8.136, 14.627], [7.355, 10.762, 15.995], [5.242, 4.125, 16.724], [7.35, 7.192, 14.988], [10.027, 2.542, 16.989], [3.905, 7.866, 16.467], [7.866, 8.884, 15.644], [3.879, 6.302, 18.576], [7.53, 2.524, 16.326], [4.329, 9.602, 13.029], [6.486, 3.75, 15.372], [9.268, 4.902, 17.147], [7.187, 3.899, 19.098], [0.915, 9.348, 15.561], [0.309, 0.427, 12.316], [2.873, 0.685, 13.138], [7.411, 9.416, 19.122], [4.748, 4.068, 12.961], [2.489, 4.054, 15.74]]}, "run_times": ["melt and quench of 2 cells with the learned potential PET-MAD, 64 runs (166 atoms): 2,461 to 4,590 s each on 4 vCPUs (AMD EPYC, Intel Xeon).", "r²SCAN relaxation, 128 runs (166 atoms): 135 to 1,340 s each on 16 vCPUs (AMD EPYC, Intel Xeon).", "HSE06 single point, 3 runs (166 atoms): 553 to 999 s each on 16 vCPUs (AMD EPYC, Intel Xeon)."]}